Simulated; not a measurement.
{"formula": "Co5FeO12", "space_group": "C2/m", "property": "magnetocrystalline anisotropy and orbital moments", "method": {"name": "r²SCAN with spin–orbit coupling, by second variation with a local stand-in for r²SCAN's exchange–correlation kernel in the spins' response", "program": "dft", "known_error": "Our tests hardly cover such a crystal, and so don't give its error."}, "notes": ["These values belong to the calculated collinear order, which may well not be the real one, and another order would have others.", "Orbital moments are means over a site's atoms, within atomic spheres, in second variation, and positive where parallel to the atom's spin.", "The finest k-mesh has 2,048 points, with 105 empty bands and a smearing of 0.1 eV.", "The anisotropy is for 0 K, and includes the dipolar energy. We haven't tested the orbital moments against measurements.", "The remaining notes are on the crystal's structure and ground state.", "In our tests on oxides, the gap in r²SCAN with a U missed measured ones by 0.5 eV on average, and was about as often too wide as too narrow.", "r²SCAN+U+rVV10 can choose the wrong magnetic order, or give one to a crystal that really has none."], "caution": "Some of these results are doubtful; see the notes after them.", "values": {"anisotropy_constant_MJ_per_m3": 0.2, "anisotropy_energy_meV_per_magnetic_atom": 0.044, "easy_axis": "[102]", "hard_axis": "[1 0 −0.05]", "direction_is_clear_of_the_known_error": false, "spin_magnetisation_T": 0.19, "orbital_moments_μB": {"spins along [102]": {"Co1": 0.012, "Co2": 0.009, "Co3": 0.009, "Fe": 0.005}, "spins along b": {"Co1": 0.07, "Co2": 0.06, "Co3": 0.033, "Fe": 0.014}}}, "structure": {"cell": {"a": 4.864, "b": 8.424, "c": 8.847, "beta": 100.55}, "sites": [["Co", "2a", 0, 0, 0], ["Co", "4g", 0, 0.3333, 0], ["Co", "4h", 0, 0.1667, 0.5], ["Fe", "2d", 0, 0.5, 0.5], ["O", "4i", 0.1328, 0, 0.3918], ["O", "4i", 0.2979, 0, 0.8933], ["O", "8j", 0.2023, 0.1668, 0.1067], ["O", "8j", 0.1295, 0.3344, 0.3918]], "relaxed_in": "r²SCAN+U+rVV10 (U = 2.3 eV on Co and 2.5 eV on Fe)", "starting_structure": "a calculated one from the Materials Project"}, "ground_state": {"method": "r²SCAN+U+rVV10", "program": "dft", "energy_above_hull_meV_per_atom": 214, "magnetic_order": "ferrimagnetic", "kind_of_order_is_decided_in_this_method": false}, "notes_on_the_results": {"notes": ["In the calculated order, spins are opposed in half of the Co1–Co2 pairs at 2.81 Å and in all of the Co2–Co2 pairs at 2.81 Å. An element's sites are numbered as they come in the structure. The real crystal's pattern can be another.", "These values may be far off, even in sign, since it is an insulator whose Co has 3 of one spin's d orbitals, and 2 of the other's, over 80% full.", "Spin–orbit coupling is added to the collinear state by second variation. In r²SCAN the spin moments within atomic spheres are Co1 0.88; Co2 ±0.88; Co3 −0.23 and −0.63; Fe 2.51 μB. This calculation leaves out the U, so its moments and gap differ from the ground state's. The magnetic atoms are taken to be those of Co1, Co2, Co3 and Fe.", "The easiest direction comes out as [102]. Spins along b cost 0.044 meV per magnetic atom more, and along [1 0 −0.05], the hardest, 0.093. The barrier between the first two is K = 0.198 MJ/m³, to within about 0.006 from the k-points and their smearing. K is less than semilocal functionals usually miss by in an insulator, so which direction is easier isn't settled.", "In meV per magnetic atom, the energy along b less that along [102] is made of +0.0386 from spin–orbit coupling in second variation and +0.0055 from the dipolar fields of every atom's moment, an anion's too (without a sample's shape). Half the change in each element's spin–orbit energy is Co −0.0291, Fe +0.0434, O +0.0164. That splits what two elements cause together equally between them, and would add up to the first part if second order were exact.", "The anisotropy field 2|K|/M would be 2.59 T and the hardness 2.60, but no field, magnetic hardness or energy product is given as a value, since K's sign isn't settled.", "The DFT code's own check of how the spins respond is poor here, so second variation may be far off a self-consistent result.", "The remaining notes are on the crystal's structure and ground state.", "The magnetic order is undecided, since the lowest states are too close to rank with confidence."]}, "run_times": {"this_property": ["r²SCAN single point with force-theorem magnetic anisotropy, 3 runs (18 atoms, spin-polarised): from 3.3 min (75 k-points) to 13 min (256 k-points, 2,048-point k-mesh for the non-self-consistent bands) on 16 vCPUs (AMD EPYC), summing to 23 min.", "pymatgen, Ewald sums of magnetic dipoles: 1 s on 4 vCPUs (AMD EPYC).", "Together these used 6.1 vCPU-hours."]}}